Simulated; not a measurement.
{"formula": "CdZnS2", "space_group": "P3m1", "property": "relaxed structure and formation energy", "method": {"name": "r²SCAN", "program": "dft", "known_error": "On compounds other than oxides and halides in our tests, it missed measured formation enthalpies by 0.06 eV per atom and volumes by 1.6% on average. Its competing phases and elements may have used any of our builds. Put on one zero, their energies agreed within 0.13 meV per atom in nine of ten, but about one magnetic run in fifty ended in another state."}, "notes": ["A learned potential took the relaxation's first steps, and DFT finished it. No distortion of lower symmetry was looked for, except any that an order of spins or orbitals brings, so the crystal may be unstable against one.", "The hull is built from a list of measured and predicted phases of these elements, in the same method. Most of those were relaxed by a learned potential and then loosely by DFT, which in a few left the potential's cell as it was.", "A label such as S1 counts that element's sites, in the structure's order.", "The formation energy is relative to hcp Cd, hcp Zn and orthorhombic S₈.", "The relaxed crystal is itself among the listed phases, one from the Materials Project.", "The gap in r²SCAN is typically 20 to 30% too narrow, by our tests."], "values": {"formation_energy_eV_per_atom": -0.86, "energy_above_hull_meV_per_atom": 36, "cohesive_energy_eV_per_atom": 2.97, "band_gap_eV": 1.88, "gap_is_direct": true, "least_direct_gap_eV": 1.88, "density_g_per_cm3": 4.49, "volume_Å3_per_atom": 22.38, "magnetic_order": "none", "dimensions_of_bonding": 3, "is_polar": true, "nearest_neighbours_Å": {"Zn–S": 2.33, "Cd–S": 2.5}, "neighbours": {"Cd": "4 S (3 at 2.50 and 1 at 2.53 Å) [CdS₄ tetrahedron, angles 105 to 114°]", "Zn": "4 S (1 at 2.33 and 3 at 2.40 Å) [ZnS₄ tetrahedron]", "S1": "3 Zn at 2.40 Å and 1 Cd at 2.53 Å", "S2": "1 Zn at 2.33 Å and 3 Cd at 2.50 Å"}, "shortest_distances_of_other_pairs_Å": {"Cd–Cd": 3.96, "Zn–Zn": 3.96, "Cd–Zn": 3.97}, "lowest_mixture_of_other_formulas": [{"formula": "CdS", "space_group": "P6_3mc", "share_of_atoms": 0.5, "formation_energy_eV_per_atom": -0.81, "structure_is_from": "the Materials Project"}, {"formula": "ZnS", "space_group": "F-43m", "share_of_atoms": 0.5, "formation_energy_eV_per_atom": -0.982, "structure_is_from": "the Materials Project"}], "energy_above_that_mixture_meV_per_atom": 36}, "structure": {"cell": {"a": 3.965, "c": 6.576}, "sites": [["Cd", "1a", 0, 0, 0], ["Zn", "1b", "1/3", "2/3", 0.4932], ["S", "1a", 0, 0, 0.3852], ["S", "1b", "1/3", "2/3", 0.8468]], "relaxed_in": "r²SCAN", "before_relaxation": {"source": "a calculated one from the Materials Project", "space_group": "P3m1", "cell": {"a": 4.011, "c": 6.631}, "sites": [["Cd", "1a", 0, 0, 0], ["Zn", "1b", "1/3", "2/3", 0.4941], ["S", "1a", 0, 0, 0.3864], ["S", "1b", "1/3", "2/3", 0.849]]}}, "notes_on_the_results": {"notes": ["Through its 4 S, Cd shares corners with 6 Cd (Cd–S–Cd 105°) and 6 Zn. Through its 4 S, Zn shares corners with 6 Cd and 6 Zn (Zn–S–Zn 112°).", "Another structure of this formula, one built by analogy in space group I-42d, lies 28 meV per atom below the crystal. That structure has a formation energy of −0.888 eV per atom and 22.2 Å³ per atom, and is listed with 8 atoms in its primitive cell. On its own mesh of k-points, that structure's gap is 2.0 eV in r²SCAN.", "No moments survive from a start with parallel spins.", "The band gap is direct, at Γ."]}, "run_times": {"relaxation_and_ground_state": ["The learned potential PET-MAD, first guess at the structure, which DFT may not use (4 atoms): 10 s on 4 vCPUs (AMD EPYC).", "r²SCAN single point, 2 runs (4 atoms): 8 s (450 k-points) and 9 s (144 k-points, spin-polarised) on 4 vCPUs (AMD EPYC).", "r²SCAN relaxation (4 atoms, 144 k-points, 4 steps): 7 s on 4 vCPUs (AMD EPYC).", "r²SCAN single point with band energies, 2 runs (4 atoms, 144 k-points): 5 s (bands at 3 k-points) and 10 s (bands at 99 k-points) on 4 vCPUs (AMD EPYC).", "Together these used 3.3 vCPU-minutes."]}}